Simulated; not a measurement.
{"formula": "La2GeBrCl", "space_group": "P3m1", "property": "relaxed structure and formation energy", "method": {"name": "r²SCAN+rVV10", "program": "dft", "known_error": "On layered crystals in our tests, it missed measured formation enthalpies by 0.08 eV per atom and volumes by 1.9% on average. Its competing phases and elements may have used any of our builds. Put on one zero, their energies agreed within 0.13 meV per atom in nine of ten, but about one magnetic run in fifty ended in another state."}, "notes": ["The hull is built from a list of measured and predicted phases of these elements, in the same method. Most of those were relaxed by a learned potential and then loosely by DFT, which in a few left the potential's cell as it was.", "A label such as La1 counts that element's sites, in the structure's order.", "Our list of phases has no other structure of this formula, so none was compared."], "caution": "Some of these results are doubtful; see the notes after them.", "values": {"formation_energy_eV_per_atom": -1.873, "energy_above_hull_meV_per_atom": 3, "cohesive_energy_eV_per_atom": 4.94, "band_gap_eV": 0.59, "gap_is_direct": false, "least_direct_gap_eV": 0.68, "density_g_per_cm3": 4.93, "volume_Å3_per_atom": 31.37, "magnetic_order": "none", "dimensions_of_bonding": 2, "is_polar": true, "nearest_neighbours_Å": {"La–Cl": 2.93, "La–Ge": 3.05, "La–Br": 3.11}, "neighbours": {"La1": "3 Cl at 2.93 Å and 3 Ge at 3.08 Å", "La2": "3 Ge at 3.05 Å and 3 Br at 3.11 Å", "Ge": "6 La (3 at 3.05 and 3 at 3.08 Å) [octahedron]", "Br": "3 La at 3.11 Å", "Cl": "3 La at 2.93 Å"}, "lowest_mixture_of_other_formulas": [{"formula": "La6Ge3Br5", "space_group": "C2/m", "share_of_atoms": 0.56, "formation_energy_eV_per_atom": -1.665, "structure_is_by_analogy": true}, {"formula": "La2GeCl2", "space_group": "P-3m1", "share_of_atoms": 0.28, "formation_energy_eV_per_atom": -2.016, "structure_is_by_analogy": true}, {"formula": "LaCl3", "space_group": "P6_3/m", "share_of_atoms": 0.096, "formation_energy_eV_per_atom": -2.871, "structure_is_from": "the Materials Project"}, {"formula": "La3Ge3Cl2", "space_group": "C2/m", "share_of_atoms": 0.064, "formation_energy_eV_per_atom": -1.622, "structure_is_from": "the Materials Project"}], "energy_above_that_mixture_meV_per_atom": 3}, "structure": {"cell": {"a": 4.417, "c": 9.284}, "sites": [["La", "1a", 0, 0, 0], ["La", "1b", "1/3", "2/3", 0.3671], ["Ge", "1c", "2/3", "1/3", 0.1863], ["Br", "1a", 0, 0, 0.5585], ["Cl", "1b", "1/3", "2/3", 0.8436]], "relaxed_in": "r²SCAN+rVV10", "before_relaxation": {"source": "a calculated one from the Open Quantum Materials Database", "space_group": "P3m1", "cell": {"a": 4.391, "c": 10.097}, "sites": [["La", "1a", 0, 0, 0], ["La", "1b", "1/3", "2/3", 0.3406], ["Ge", "1c", "2/3", "1/3", 0.1716], ["Br", "1a", 0, 0, 0.5172], ["Cl", "1b", "1/3", "2/3", 0.8496]]}}, "notes_on_the_results": {"notes": ["DFT reaches this structure both by itself and after a learned potential has taken the relaxation's first steps. No distortion of lower symmetry was looked for, except any that an order of spins or orbitals brings, so the crystal may be unstable against one.", "With a gap as narrow as this crystal's, r²SCAN+rVV10 can put the wrong valley lowest, as it does in Ge.", "Through its 3 Cl, La1 shares corners with 6 La (La–Cl–La 98°). Through its 3 Br, La2 shares corners with 6 La (La–Br–La 91°). That count leaves out Ge.", "The strongest bonds, judged by their lengths, form layers, and the shortest contact between those is Br–Cl at 3.68 Å.", "The formation energy is relative to double hcp La, diamond Ge, solid Br₂ and Cl₂ molecules.", "No moments survive from a start with parallel spins.", "The band gap is indirect, from Γ to M. The least direct gap lies at M.", "At its size, the gap in r²SCAN+rVV10 is typically 20 to 40% too narrow, by our tests, and can be under half the real one."]}, "run_times": {"relaxation_and_ground_state": ["The learned potential PET-MAD, first guess at the structure, which DFT may not use (5 atoms): 12 s on 4 vCPUs (AMD EPYC).", "r²SCAN+rVV10 single point, 4 runs (5 atoms): from 10 s to 17 s (both of those: 81 k-points, spin-polarised) on 4 vCPUs, summing to 54 s.", "r²SCAN+rVV10 relaxation, 4 runs (5 atoms): from 14 s (81 k-points, 6 steps) to 33 s (144 k-points, 7 steps) on 4 vCPUs (Intel Xeon), summing to 87 s.", "r²SCAN+rVV10 single point with band energies, 2 runs (5 atoms, 196 k-points): 12 s (bands at 22 k-points) and 16 s (bands at 113 k-points) on 4 vCPUs (Intel Xeon).", "Together these used 12 vCPU-minutes."]}}